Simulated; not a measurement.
{"step": "SiH3CH3* → CH3* + SiH3*", "covered_by": "PF3*, 7 in the cell, or 4.4 a nm²", "face": "IrSi(011)", "about": "Part of a network of reactions for the thermal atomic layer deposition of IrSi on itself. The slab was cut from the crystal at rev-vdW-DF2's lattice (a = 5.556, b = 3.295, c = 6.265 Å), and is 7.4 Å thick, with its lowest 50% of atoms held and Si outermost. In rev-vdW-DF2 it had the lowest surface energy, by only 1 to 3%, of 38 endings of 9 low-index faces that aren't polar, each in its smallest cell, at chemical potentials midway between those of the film's equilibria with its two neighbouring solids. In rev-vdW-DF2's tests of this slab with Cl, CO and an adatom, a finer k-mesh than the energies' moved an energy of adsorption by up to 0.03 eV (1.6%), and more held layers by 0.07 eV (4.1%), where the percentages are of those energies' mean size.", "method": "Plane-wave PAW DFT in our DFT code. rev-vdW-DF2 made the structures and vibrations, from starts that learned potentials proposed, and r²SCAN+rVV10, optB88-vdW and RPBE are single points on those structures. optB88-vdW is close kin to rev-vdW-DF2, so their agreement shows little. RPBE has no dispersion, so it binds large fragments too weakly, to the slab and to each other. A star marks what is adsorbed. Energies are electronic, with no zero-point energy unless they say so. PET-MAD ran with D3 dispersion. The slab is Ir48Si48, with its lowest 48 atoms held, in a cell of 1.57 nm² by 27.5 Å, with a dipole correction. Its k-mesh is 2×2 shifted for structures and 2×2 shifted for energies, which are extrapolated from a Gaussian smearing of 0.2 eV. Each energy had a search for lower electronic states. rev-vdW-DF2's also tested for a magnet, and the other methods have spin only where it found one. In a bond or a structure the slab's atoms are marked (s) and the layer's (l), and z is from the slab's highest atom under the layer alone. Atoms count as bonded within 1.22 times the sum of their covalent radii plus 0.1 Å, and hollows of different stacking aren't told apart. Wavenumbers are with the slab held still, so by the reduced mass the stretch of a bond to one of its atoms is too low, by up to about half where that atom is much the lighter. The layer is held still too, so the stretch of a heavy atom's bond to one of its light atoms can be several times too low. The layer's copies are spectators, and whatever the equation names is added to them. Every structure has that same count, which stay whole on the slab but are arranged anew, and its energy is taken against the layer alone, as its own search arranged it, which needn't be the lowest way. What is added can squeeze the spectators into the rest of a small cell, which can cost more than on a wide face at this coverage. Only a metal atom that is added, bare or in a complex, may bond to spectators, and not if one of its ligands is their like. Any other bond to one counts as another species, and so as another step. Whether such a layer would form, or last at a process's temperature, isn't tested here. Each reactant and product is at its lowest found, in a cell of its own with the whole layer. But SiH3CH3* was sought by landing the free molecule, so a lower form may lie behind a barrier. A path may pass through such a form, and the values still count from the given one.", "the_layer_alone_in_rev-vdW-DF2": {"copies_by_their_bonds": {"P to 1 Ir": 7}}, "search": "The learned potential PET-MAD began 18 scans and 40 guesses with the bonds half made, tried tops in 112 further arrangements of the spectators, and refined the lowest. DFT tried 1 of its lowest paths, and a lower one may exist. Moves between sites, of the spectators too, are taken to be faster than the step.", "known_errors": ["Against 15 barriers of small molecules on Ru, Rh, Ir and NiAl, derived from measurements (three are those of functionals that match molecular beams, one of them RPBE), the mean absolute error was 0.41 eV (46% of the mean size) in rev-vdW-DF2, 0.50 (55%) in r²SCAN+rVV10, 0.35 (39%) in optB88-vdW and 0.16 (18%) in RPBE. On average rev-vdW-DF2 put the 7 from the gas 0.56 eV (77%) too low, the 5 splittings on the surface 0.29 eV (31%) too low and the 3 recombinations 0.28 eV (22%) too high. In rev-vdW-DF2, 29 differences between them of over 0.2 eV (0.87 on average) were 58% off, and 86% had the right sign. So rev-vdW-DF2 missed our pass mark (0.2 eV and 25%, with differences under 50% off and 85% right in sign). RPBE met it. Trends between faces are barely tested. No measured case had a halogen, a precursor or a large ligand, or was on Mo or a silicide.", "That check is of clean faces. Among spectators only two values were checked, water's binding among O on Ru and CO's barrier to burning among O on Rh (with 0.44 of a layer, against the measured 0.5), and the mean absolute error was 0.18 eV (20% of the mean size) in rev-vdW-DF2, 0.33 (37%) in r²SCAN+rVV10, 0.18 (21%) in optB88-vdW and 0.27 (30%) in RPBE. These are too few for a pass.", "A lower arrangement may exist. A fragment that is no step's reactant has seldom had such a start.", "Of 161 random states and tops on covered faces, a search twice as long from another seed found one lower by over 0.1 eV for 29 (18%), by 1.12 eV at most, and only a higher one for 25. It found one for 1 of the 2 that had none.", "In 14 random cases with no spin in the narrower cells, VASP's r²SCAN+rVV10 gave the saddles' heights over their two ends within 0.008 eV of this program's on average (1.0% of their mean size), and 0.04 eV at worst."], "outcome": "The top is a saddle that was converged on DFT's forces, with a negative curvature along its mode. DFT relaxations from its two sides gave the structures before and after it. Those could stop at 0.05 eV/Å, so either may be a shelf and no true minimum.", "top_above_the_reactants_eV": {"covered": {"rev-vdW-DF2": 1.81, "r²SCAN+rVV10": 1.66, "optB88-vdW": 1.95, "RPBE": 2.9, "range": "1.24 eV, 60% of their mean size (0.29 eV without RPBE)"}, "clean": {"rev-vdW-DF2": 1.51, "r²SCAN+rVV10": 1.5, "optB88-vdW": 1.61, "RPBE": 1.75}}, "top_above_the_free_molecule_eV": {"covered": {"rev-vdW-DF2": 1.55, "r²SCAN+rVV10": 1.36, "optB88-vdW": 1.56, "RPBE": 3.05, "range": "1.69 eV, 90% of their mean size (0.20 eV without RPBE)", "signs": "agree"}, "clean": {"rev-vdW-DF2": 1.12, "r²SCAN+rVV10": 1.01, "optB88-vdW": 1.2, "RPBE": 1.89}}, "top_above_the_products_eV": {"covered": {"rev-vdW-DF2": 2.33, "r²SCAN+rVV10": 2.56, "optB88-vdW": 2.26, "RPBE": 2.36, "range": "0.30 eV, 13% of their mean size (0.30 eV without RPBE)"}, "clean": {"rev-vdW-DF2": 3.04, "r²SCAN+rVV10": 3.31, "optB88-vdW": 2.97, "RPBE": 3.05}}, "reaction_energy_eV": {"covered": {"rev-vdW-DF2": -0.51, "r²SCAN+rVV10": -0.91, "optB88-vdW": -0.31, "RPBE": 0.54, "range": "1.45 eV, 256% of their mean size (0.60 eV without RPBE)", "signs": "differ, but only by RPBE's"}, "clean": {"rev-vdW-DF2": -1.53, "r²SCAN+rVV10": -1.81, "optB88-vdW": -1.36, "RPBE": -1.3}}, "rise_of_the_top_from_the_clean_face_eV": {"rev-vdW-DF2": 0.43, "r²SCAN+rVV10": 0.35, "optB88-vdW": 0.36, "RPBE": 1.16, "range": "0.81 eV, 141% of their mean size (0.08 eV without RPBE)", "signs": "agree"}, "rates": {"about": "By transition-state theory, at kT/h over the highest in free energy of the top and the two sides, with no tunnelling, diffusion or count of equivalent paths. Where two fragments meet, a constant is per site, and is to be multiplied by both coverages. The adsorbate's atoms vibrate harmonically on a rigid slab, with imaginary modes and those under 50 cm⁻¹ raised to that, which understates the entropy of what is loosely bound. They leave out the layer's own vibrations and the entropy of its arrangements.", "°C": [200, 300, 400], "forward": {"rev-vdW-DF2_zero_point_change_to_the_top_eV": -0.01, "rev-vdW-DF2_prefactor_over_the_top_at_300_°C_per_s": "2.4e+10", "log10_rate_constant_per_s": {"rev-vdW-DF2": [-8.8, -5.5, -3.2], "r²SCAN+rVV10": [-7.1, -4.1, -2.0], "optB88-vdW": [-10.3, -6.7, -4.2], "RPBE": [-20.4, -15.0, -11.3], "range": [13.3, 10.9, 9.3], "range_without_RPBE": [3.2, 2.6, 2.2]}}, "backward": {"rev-vdW-DF2_zero_point_change_to_the_top_eV": -0.02, "rev-vdW-DF2_prefactor_over_the_top_at_300_°C_per_s": "1.3e+13", "log10_rate_constant_per_s": {"rev-vdW-DF2": [-11.5, -7.1, -4.1], "r²SCAN+rVV10": [-14.0, -9.2, -5.9], "optB88-vdW": [-10.8, -6.6, -3.6], "RPBE": [-11.8, -7.4, -4.3], "range": [3.2, 2.6, 2.3], "range_without_RPBE": [3.2, 2.6, 2.3]}}, "from_the_gas": {"about": "Of an ideal gas that is trapped at every collision, and then either leaves or takes this step, on 15 sites a nm². It assumes a free way to where the path begins, which may be a ready hole in the layer, so the real chance may be orders of magnitude lower.", "collisions_per_site_and_s_at_10_Pa": [12000.0, 11000.0, 10000.0], "log10_chance_per_collision_if_the_way_in_is_free": {"rev-vdW-DF2": [-21.5, -18.5, -16.3], "r²SCAN+rVV10": [-19.5, -16.8, -14.9], "optB88-vdW": [-21.6, -18.6, -16.4], "RPBE": [-37.5, -31.7, -27.5], "range": [18.0, 14.9, 12.6], "range_without_RPBE": [2.1, 1.8, 1.5]}}}, "in_rev-vdW-DF2": {"apart": {"SiH3CH3*": "it lies clear of the slab", "CH3*": "C to 1 Si", "SiH3*": "Si to 2 Ir; H to 1 Ir"}, "along_the_path": {"before": {"eV_against_the_top_on_the_structures_mesh": -1.73, "parting_C1–Si5_Å": 1.88, "bonded": "it lies clear of the slab"}, "top": {"eV_against_the_top_on_the_structures_mesh": 0.0, "parting_C1–Si5_Å": 2.39, "bonded": "C to 1 Si"}, "after": {"eV_against_the_top_on_the_structures_mesh": -1.32, "parting_C1–Si5_Å": 3.15, "bonded": "C to 1 Si; Si to 1 Ir and 1 Si; H to 1 Si"}}, "at_the_top": {"bonds_to_the_slab_Å": {"C1–Si(s)": [1.93]}, "own_bonds_Å": {"C1–H2": 1.11, "C1–H3": 1.1, "C1–H4": 1.11, "C1–Si5": 2.39, "Si5–H6": 1.48, "Si5–H7": 1.48, "Si5–H8": 1.49}, "bader_charge_e": -0.08, "bader_charges_e": {"C1": -0.71, "H2": 0.03, "H3": 0.09, "H4": -0.01, "Si5": 2.38, "H6": -0.61, "H7": -0.62, "H8": -0.63}, "work_function_eV": {"the_layer_alone": 5.32, "with_it": 5.04}, "wavenumbers_cm-1": "235i 108 149 181 264 293 421 449 498 557 684 786 825 906 947 1052 1359 1400 2155 2184 2229 2834 2955 3030", "to_the_nearest_spectators_Å": ["H7–F(l) 2.38", "H2–F(l) 2.54", "H4–P(l) 2.67"], "structure_Å": "C1 0.00 0.00 1.99; H2 0.17 -1.08 2.15; H3 0.43 0.54 2.84; H4 -1.04 0.36 1.85; Si5 -1.92 -1.39 2.33; H6 -3.21 -1.13 1.66; H7 -1.40 -2.78 2.37; H8 -1.93 -0.84 3.71; Si(s) 0.59 0.12 0.15; F(l) -0.40 -4.87 2.93; F(l) 1.56 -3.18 2.48; P(l) -1.74 2.93 1.98"}}, "notes": ["In RPBE the reactant lies above the free molecule at this structure, so barriers and rates from that state mean little there."], "doubts": ["Some of these results are doubtful; see the notes after them."], "notes_on_the_results": {"doubts": ["On PET-MAD 8 of 40 starts of SiH3CH3* on the clean face broke up, so it may split as it lands. Its state is only the lowest that stayed whole.", "In rev-vdW-DF2 1 of 5 starts of SiH3* didn't stay as they were. The lowest of those became SiH2* + H*, 0.03 eV above the given state, which may be short-lived.", "In rev-vdW-DF2 2 of 5 starts of SiH3* on the clean face didn't stay as they were. The lowest of those became SiH2* + H*, 0.30 eV below the given state, which may be short-lived."]}, "run_times": ["a search for a fragment's layers with the learned potential PET-MAD (144 atoms): 4,819 s on 16 vCPUs (AMD EPYC).", "anneals by molecular dynamics, and relaxations with a learned potential, and not DFT (124 atoms): 102 s on one shared H100.", "relaxations with a learned potential, and not DFT (124 atoms): 2 s on one shared H100.", "rev-vdW-DF2 relaxation of a slab in our DFT code, 5 runs (124 atoms): 164 to 393 s each on 16 vCPUs (AMD EPYC, Intel Xeon).", "rev-vdW-DF2 single point on a slab in our DFT code, with a search for lower electronic states, 4 runs (124 to 132 atoms): 40 to 1,029 s each on 16 vCPUs (AMD EPYC, Intel Xeon).", "a search for a fragment's poses with the learned potential PET-MAD (104 atoms): 305 s on 16 vCPUs (AMD EPYC).", "a search for a step's saddles with the learned potential PET-MAD, 2 runs (104 to 132 atoms): 3,508 to 5,036 s each on 16 vCPUs (AMD EPYC).", "a search for a fragment's poses among spectators with the learned potential PET-MAD (132 atoms): 925 s on 16 vCPUs (Intel Xeon).", "rev-vdW-DF2 search for a saddle and its ends in our DFT code, with the learned potential PET-MAD choosing the steps (132 atoms): 980 s on 16 vCPUs (AMD EPYC).", "r²SCAN+rVV10 single point on a slab in our DFT code, with a search for lower electronic states, 2 runs (124 to 132 atoms): 326 to 466 s each on 16 vCPUs (Intel Xeon).", "optB88-vdW single point on a slab in our DFT code, with a search for lower electronic states, 2 runs (124 to 132 atoms): 51 to 195 s each on 16 vCPUs (AMD EPYC, Intel Xeon).", "RPBE single point on a slab in our DFT code, with a search for lower electronic states, 2 runs (124 to 132 atoms): 89 to 120 s each on 16 vCPUs (Intel Xeon).", "rev-vdW-DF2 force constants of an adsorbate by finite differences in our DFT code, 2 runs (132 atoms): 1,158 to 1,175 s each on 16 vCPUs (Intel Xeon)."]}